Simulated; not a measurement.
{"formula": "BaLuCuFeO5", "space_group": "P4mm", "property": "lattice thermal conductivity", "of": {"temperature_K": 300}, "method": {"name": "harmonic phonons by finite displacements in r²SCAN+U", "program": "Our DFT code for the forces and phonopy 4.13 for the interpolation, with our own scripts for the force constants and sums", "known_error": "In our tests of r²SCAN, 11 of 136 crystals with a measured structure had an imaginary mode, and in 7 crystals whose lowest mode was at 20i to 73i cm⁻¹, VASP's lay within 9 cm⁻¹ of it."}, "notes": ["The remaining notes are on the crystal's structure and ground state.", "r²SCAN binds monovalent Cu in oxides too weakly against divalent Cu and the metal, by about 0.1 eV for each Cu atom in our test against measurement. So it makes Cu₂O unstable against CuO and Cu, though the real one is stable.", "r²SCAN+U can choose the wrong magnetic order, or give one to a crystal that really has none."], "caution": "Some of these results are doubtful; see the notes after them.", "values": {"conductivity_W_per_m_K": null}, "structure": {"cell": {"a": 3.834, "c": 7.784}, "sites": [["Ba", "1a", 0, 0, 0], ["Lu", "1a", 0, 0, 0.4647], ["Cu", "1b", 0.5, 0.5, 0.26], ["Fe", "1b", 0.5, 0.5, 0.7043], ["O", "1b", 0.5, 0.5, 0.9424], ["O", "2c", 0.5, 0, 0.2809], ["O", "2c", 0.5, 0, 0.6346]], "relaxed_in": "r²SCAN+U (U = 2.5 eV on Fe)", "starting_structure": "a calculated one from the Materials Project"}, "ground_state": {"method": "r²SCAN+U", "program": "our DFT code", "energy_above_hull_meV_per_atom": 2, "magnetic_order": "antiferromagnetic"}, "notes_on_the_results": {"notes": ["No conductivity was calculated, since the Boltzmann equation needs every phonon to be real.", "There are imaginary modes at 2 of the 6 wavevectors that were calculated. The lowest calculated mode is 63i cm⁻¹ at M. It has 100% of its kinetic energy on O, and moves the atoms mostly perpendicular to c. O moves furthest. So the crystal would distort at 0 K, unless zero-point motion prevents it. Heat can make such a structure stable, which harmonic phonons can't show.", "The remaining notes are on the crystal's structure and ground state.", "The crystal has moments on Cu, which has no U, and in our tests on such compounds the gap in r²SCAN+U was typically a third of HSE06's."]}, "run_times": {"this_property": ["Our DFT code, r²SCAN+U single point, 50 runs (spin-polarised): from 29 s (18 atoms, 256 k-points) to 3.4 min (36 atoms, 128 k-points) on 16 vCPUs (AMD EPYC), summing to 75 min.", "Our DFT code, PBEsol+U single point, 6 runs (18 atoms, spin-polarised): from 11 s (32 k-points, light settings) to 48 s (256 k-points) on 4 vCPUs (AMD EPYC), summing to 2.4 min.", "Our DFT code, PBEsol+U search for the lowest filling of the orbitals, 2 runs (18 atoms, 16 k-points, spin-polarised, light settings): 13 to 50 s each on 4 vCPUs (AMD EPYC).", "Our DFT code, PBEsol+U relaxation (18 atoms, 100 k-points, spin-polarised, 7 steps): 17 s on 16 vCPUs (AMD EPYC).", "Our DFT code, PBEsol+U single point with band energies (18 atoms, 200 k-points, bands at 62 k-points, spin-polarised): 22 s on 16 vCPUs (AMD EPYC).", "Our DFT code, PBEsol+U single point with band energies (18 atoms, 200 k-points, bands at 13 k-points, spin-polarised): 37 s on 4 vCPUs (AMD EPYC).", "Our DFT code, PBEsol+U DFPT permittivity and Born charges with their ground state (18 atoms, 100 k-points, further k-points of its own for the field's response, spin-polarised): 41 s on 16 vCPUs (AMD EPYC).", "phonopy, phonon spectrum and thermal properties from given force constants (9 atoms): 2 s on 4 vCPUs (AMD EPYC).", "phonopy, phonon density of states from given force constants (9 atoms): 2 s on 4 vCPUs (AMD EPYC).", "Together these used 21 vCPU-hours."]}}